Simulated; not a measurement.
{"formula": "Sr3Ag4Ga4", "space_group": "Immm", "property": "electric field gradients and quadrupole couplings", "method": {"name": "r²SCAN", "program": "dft", "known_error": "These runs use the DFT code's usual PAW data, as the ground state did."}, "notes": ["The gradients are for atoms at rest. Vzz is the tensor's principal value of largest size. A coupling is the size of eQVzz/h, for the isotope's tabulated quadrupole moment Q (Stone, IAEA, INDC(NDS)-0833, 2021). A site's number counts its element's sites in the structure's order.", "The gradients are those of the magnetic state, whose order, uneven filling of the orbitals or slight distortion can give a site a gradient or an asymmetry that the structure's symmetry forbids. Where it makes a site's atoms differ, the largest is given. An NQR line leaves out the hyperfine field of that order, which would split it."], "caution": "Some of these results are doubtful; see the notes after them.", "structure": {"cell": {"a": 4.443, "b": 4.581, "c": 26.226}, "sites": [["Sr", "2a", 0, 0, 0], ["Sr", "4j", 0.5, 0, 0.3518], ["Ag", "4i", 0, 0, 0.2497], ["Ag", "4j", 0.5, 0, 0.0978], ["Ga", "4i", 0, 0, 0.4516], ["Ga", "4j", 0.5, 0, 0.1979]], "relaxed_in": "r²SCAN", "starting_structure": "a calculated one from the Alexandria database"}, "values": {"sites": {"Sr1": {"Vzz_1e21_V_per_m2": 2.27, "asymmetry": 0.63, "isotope": "87Sr", "quadrupole_coupling_size_MHz": 16.8, "highest_NQR_line_MHz": 2.7}, "Sr2": {"Vzz_1e21_V_per_m2": 0.88, "asymmetry": 0.86, "isotope": "87Sr", "quadrupole_coupling_size_MHz": 6.51, "highest_NQR_line_MHz": 1.02}, "Ag1": {"Vzz_1e21_V_per_m2": 2.99, "asymmetry": 0.19}, "Ag2": {"Vzz_1e21_V_per_m2": 13.8, "asymmetry": 0.3}, "Ga1": {"Vzz_1e21_V_per_m2": 8.03, "asymmetry": 0.22, "Vzz_axis": "along a", "isotope": "69Ga", "quadrupole_coupling_size_MHz": 33.2, "highest_NQR_line_MHz": 16.7}, "Ga2": {"Vzz_1e21_V_per_m2": -1.09, "asymmetry": 0.01, "Vzz_axis": "along a", "isotope": "69Ga", "quadrupole_coupling_size_MHz": 4.49, "highest_NQR_line_MHz": 2.24}}}, "ground_state": {"method": "r²SCAN", "program": "dft", "energy_above_hull_meV_per_atom": 54, "magnetic_order": "antiferromagnetic"}, "notes_on_the_results": {"notes": ["At Ga2, a coarser mesh of k-points changes the gradient by 11%.", "By Löwdin's projections in the DFT code, Ga1's p orbital along the axis of Vzz holds 0.75 electrons, and the two across it 0.85 each on average; Ga2's p orbital along the axis of Vzz holds 0.89 electrons, and the two across it 0.84 each on average. These counts move charge from anions to cations, so they compare only between sites with like neighbours, and to about 0.03 electron. In our tests an imbalance of under 0.2 electron followed the gradient poorly.", "At Sr1, Sr2, Ag1 and Ag2, a coarser mesh of k-points may change the gradient by up to a quarter, or by 0.04 × 10²¹ V/m² where it is small.", "Where the asymmetry is near 1, Vzz's sign and axis say little.", "The remaining notes are on the crystal's structure and ground state.", "Only some starts reach its moments, and DFT often gives such a metal moments that the real one lacks, so this one's may not be real."]}, "run_times": {"this_property": ["r²SCAN single point with electric field gradients (22 atoms, 384 k-points, spin-polarised): 13 min on 16 vCPUs (Intel Xeon).", "r²SCAN single point with electric field gradients on a coarser k-mesh as a check (22 atoms, 160 k-points, spin-polarised): 4.9 min on 16 vCPUs (Intel Xeon).", "r²SCAN single point, 2 runs (22 atoms, 200 k-points, spin-polarised): 2.9 to 3.0 min each on 16 vCPUs (AMD EPYC).", "Together these used 6.3 vCPU-hours."]}}